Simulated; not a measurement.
{"material": "amorphous Si₀.₉La₀.₁O₁.₄₂N₀.₃₅ on 4H-SiC", "family": "amorphous insulators on GaN and silicon carbide", "design": {"channel": "4H-SiC", "host": "Si", "guest": "La", "share": 0.1, "nitrogen": 0.2}, "what": "one periodic stack of amorphous Si₀.₉La₀.₁O₁.₄₂N₀.₃₅ and 4H-SiC(0001), with two interfaces", "formula": "La4C120H24N16O64Si155", "method": "Quenched from the melt with the learned potential PET-MAD, and partly relaxed in r²SCAN with the channel's inner planes held. The barriers use this stack's line-up, HSE06 edges for the channel, and dielectric-dependent PBE0 edges for the vibrating glass. The channel is two mirrored halves, whose backs are capped with hydrogen and face each other across a gap.", "check_against_measurements": {"summary": "Barriers for holes were compared with 18 photoemission values from three groups, mostly of simple oxides on GaN. A change of insulator within one group's values was 0.63 eV off, against 1.03 eV for predicting no change, but among the metal oxides alone it was hardly better than predicting no change. Barriers for electrons failed the same check (1.6 eV off, no better than no change), and oxynitrides, the interface's own dipole and the other properties are unchecked.", "properties": {"barrier for holes": {"bar": "missed, with an error in a change of 0.63 eV, where 0.5 was allowed and predicting no change gives 1.03", "least_change_taken_as_resolved": "0.65 eV"}}, "failed": {"barrier for electrons": "an error in a change of 1.63 eV, against a bar of 0.50 and 1.60 for predicting no change"}}, "known_limit": "Against 12 measured cases on GaN and SiC, ten of this method's conduction edges were within about 0.8 eV, as often high as low. MgO's was about 3 eV too low, and that of an oxide of Al and Ti 1.5 eV too high. So a change in the barrier for electrons between insulators was no better than predicting none.", "caveats": ["By our own rule, a cell is partly crystallised if its cations' strongest Bragg peak is over half a perfect crystal's. Glassy ones have 0.15 to 0.4 of it, and some lie between.", "The hybrid's gaps of these glasses can miss those of real films by about 2 eV either way. Silica's is 9.9 eV against a measured 8.9 (Afanas'ev and Stesmans, 2000), and MgO's barriers on GaN are 2.3 eV for holes and 0.1 for electrons, against a measured 1.2 and 2.8 (Supardan and colleagues, 2019)."], "against_photoemission": "This very pair wasn't compared. In the check's SiO₂ on 4H-SiC, the insulator's conduction edge over the channel's valence edge is 0.13 eV above one group's measured value, and the barrier for holes is 0.88 eV above one group's measured value. Nitrogen moves the valence edge, and this design may miss by another amount.", "quench_ps": 13.8, "partly_crystallised": false, "strongest_bragg_peak_of_the_cations": 0.215, "barriers_ev": {"electrons": 1.493, "holes": 2.345}, "r2scan_gap_at_one_k_point_ev": 1.792, "largest_force_left_ev_angstrom": 0.052, "structure_from_learned_potential": {"lattice_angstrom": [[9.228, 5.328, 0.0], [-9.228, 5.328, 0.0], [0.0, 0.0, 45.812]], "sites_fractional": [["Si", 0.014, 0.502, 0.5984], ["Si", 0.1624, 0.831, 0.5992], ["Si", 0.0023, 0.0063, 0.5993], ["Si", 0.1694, 0.3329, 0.5963], ["Si", 0.3309, 0.6664, 0.599], ["Si", 0.3326, 0.1663, 0.5968], ["Si", 0.499, 0.5047, 0.5992], ["Si", 0.661, 0.8376, 0.5982], ["Si", 0.4953, 0.0001, 0.5978], ["Si", 0.6685, 0.337, 0.5983], ["Si", 0.8244, 0.6737, 0.6009], ["Si", 0.8346, 0.1717, 0.6001], ["C", 0.1684, 0.6708, 0.5838], ["C", 0.3296, 0.9989, 0.5839], ["C", 0.1667, 0.1662, 0.5829], ["C", 0.3332, 0.5018, 0.5844], ["C", 0.4963, 0.8345, 0.5838], ["C", 0.5007, 0.3371, 0.5852], ["C", 0.6625, 0.67, 0.5843], ["C", 0.833, 0.0029, 0.5863], ["C", 0.6664, 0.1682, 0.5854], ["C", 0.8387, 0.5069, 0.5874], ["C", 0.9956, 0.8346, 0.5866], ["C", 0.9997, 0.3309, 0.5839], ["Si", 0.1672, 0.6678, 0.5432], ["Si", 0.3324, 0.9992, 0.5431], ["Si", 0.1664, 0.1661, 0.5426], ["Si", 0.3337, 0.5007, 0.5433], ["Si", 0.4989, 0.8331, 0.5432], ["Si", 0.5, 0.3342, 0.5436], ["Si", 0.6658, 0.6672, 0.5434], ["Si", 0.8334, 0.0008, 0.544], ["Si", 0.6668, 0.1668, 0.5437], ["Si", 0.8348, 0.5021, 0.5445], ["Si", 0.9988, 0.8332, 0.5442], ["Si", 0.9994, 0.3324, 0.5431], ["C", 0.1667, 0.5, 0.5296], ["C", 0.3333, 0.8333, 0.5296], ["C", 0.1667, 1.0, 0.5296], ["C", 0.3333, 0.3333, 0.5296], ["C", 0.5, 0.6667, 0.5296], ["C", 0.5, 0.1667, 0.5296], ["C", 0.6667, 0.5, 0.5296], ["C", 0.8333, 0.8333, 0.5296], ["C", 0.6667, 1.0, 0.5296], ["C", 0.8333, 0.3333, 0.5296], ["C", 0.0, 0.6667, 0.5296], ["C", 0.0, 0.1667, 0.5296], ["Si", 0.1667, 0.5, 0.4883], ["Si", 0.3333, 0.8333, 0.4883], ["Si", 0.1667, 1.0, 0.4883], ["Si", 0.3333, 0.3333, 0.4883], ["Si", 0.5, 0.6667, 0.4883], ["Si", 0.5, 0.1667, 0.4883], ["Si", 0.6667, 0.5, 0.4883], ["Si", 0.8333, 0.8333, 0.4883], ["Si", 0.6667, 1.0, 0.4883], ["Si", 0.8333, 0.3333, 0.4883], ["Si", 0.0, 0.6667, 0.4883], ["Si", 0.0, 0.1667, 0.4883], ["C", 0.1667, 0.6667, 0.4745], ["C", 0.3333, 0.0, 0.4745], ["C", 0.1667, 0.1667, 0.4745], ["C", 0.3333, 0.5, 0.4745], ["C", 0.5, 0.8333, 0.4745], ["C", 0.5, 0.3333, 0.4745], ["C", 0.6667, 0.6667, 0.4745], ["C", 0.8333, 0.0, 0.4745], ["C", 0.6667, 0.1667, 0.4745], ["C", 0.8333, 0.5, 0.4745], ["C", 0.0, 0.8333, 0.4745], ["C", 0.0, 0.3333, 0.4745], ["Si", 0.1667, 0.6667, 0.4333], ["Si", 0.3333, 0.0, 0.4333], ["Si", 0.1667, 0.1667, 0.4333], ["Si", 0.3333, 0.5, 0.4333], ["Si", 0.5, 0.8333, 0.4333], ["Si", 0.5, 0.3333, 0.4333], ["Si", 0.6667, 0.6667, 0.4333], ["Si", 0.8333, 0.0, 0.4333], ["Si", 0.6667, 0.1667, 0.4333], ["Si", 0.8333, 0.5, 0.4333], ["Si", 0.0, 0.8333, 0.4333], ["Si", 0.0, 0.3333, 0.4333], ["C", 1.0, 0.5, 0.4197], ["C", 0.1667, 0.8333, 0.4197], ["C", 0.0, 0.0, 0.4197], ["C", 0.1667, 0.3333, 0.4197], ["C", 0.3333, 0.6667, 0.4197], ["C", 0.3333, 0.1667, 0.4197], ["C", 0.5, 0.5, 0.4197], ["C", 0.6667, 0.8333, 0.4197], ["C", 0.5, 1.0, 0.4197], ["C", 0.6667, 0.3333, 0.4197], ["C", 0.8333, 0.6667, 0.4197], ["C", 0.8333, 0.1667, 0.4197], ["Si", 1.0, 0.5, 0.3783], ["Si", 0.1667, 0.8333, 0.3783], ["Si", 0.0, 0.0, 0.3783], ["Si", 0.1667, 0.3333, 0.3783], ["Si", 0.3333, 0.6667, 0.3783], ["Si", 0.3333, 0.1667, 0.3783], ["Si", 0.5, 0.5, 0.3783], ["Si", 0.6667, 0.8333, 0.3783], ["Si", 0.5, 1.0, 0.3783], ["Si", 0.6667, 0.3333, 0.3783], ["Si", 0.8333, 0.6667, 0.3783], ["Si", 0.8333, 0.1667, 0.3783], ["C", 0.1667, 0.6667, 0.3646], ["C", 0.3333, 0.0, 0.3646], ["C", 0.1667, 0.1667, 0.3646], ["C", 0.3333, 0.5, 0.3646], ["C", 0.5, 0.8333, 0.3646], ["C", 0.5, 0.3333, 0.3646], ["C", 0.6667, 0.6667, 0.3646], ["C", 0.8333, 0.0, 0.3646], ["C", 0.6667, 0.1667, 0.3646], ["C", 0.8333, 0.5, 0.3646], ["C", 0.0, 0.8333, 0.3646], ["C", 0.0, 0.3333, 0.3646], ["H", 0.1667, 0.6667, 0.3412], ["H", 0.3333, 0.0, 0.3412], ["H", 0.1667, 0.1667, 0.3412], ["H", 0.3333, 0.5, 0.3412], ["H", 0.5, 0.8333, 0.3412], ["H", 0.5, 0.3333, 0.3412], ["H", 0.6667, 0.6667, 0.3412], ["H", 0.8333, 0.0, 0.3412], ["H", 0.6667, 0.1667, 0.3412], ["H", 0.8333, 0.5, 0.3412], ["H", 0.0, 0.8333, 0.3412], ["H", 0.0, 0.3333, 0.3412], ["Si", 0.0111, 0.5022, 0.9987], ["Si", 0.1687, 0.8352, 0.9998], ["Si", 0.0084, 0.0053, 0.0006], ["Si", 0.1706, 0.3332, 0.0015], ["Si", 0.3385, 0.666, 0.0015], ["Si", 0.3357, 0.1703, 0.0018], ["Si", 0.5044, 0.4989, 0.0001], ["Si", 0.6704, 0.8376, 0.0], ["Si", 0.5057, 0.0027, 0.0003], ["Si", 0.6687, 0.3341, 0.0011], ["Si", 0.843, 0.6772, 0.9979], ["Si", 0.8375, 0.1689, 0.0013], ["C", 0.1717, 0.6696, 0.0136], ["C", 0.3373, 0.0013, 0.0128], ["C", 0.1697, 0.1688, 0.0154], ["C", 0.3385, 0.4999, 0.0145], ["C", 0.5034, 0.8348, 0.014], ["C", 0.5042, 0.3353, 0.0154], ["C", 0.6713, 0.6695, 0.0118], ["C", 0.8379, 0.0015, 0.0138], ["C", 0.6706, 0.169, 0.0145], ["C", 0.8407, 0.5051, 0.0107], ["C", 0.0042, 0.8368, 0.0144], ["C", 0.0035, 0.335, 0.014], ["Si", 0.1671, 0.6671, 0.0549], ["Si", 0.3339, 0.9999, 0.0548], ["Si", 0.1668, 0.167, 0.0558], ["Si", 0.3344, 0.4996, 0.0554], ["Si", 0.5005, 0.8335, 0.0552], ["Si", 0.5003, 0.3337, 0.0557], ["Si", 0.6677, 0.6673, 0.0544], ["Si", 0.8342, 0.0, 0.0551], ["Si", 0.667, 0.167, 0.0554], ["Si", 0.8352, 0.5015, 0.054], ["Si", 0.0004, 0.8338, 0.0551], ["Si", 0.0004, 0.3337, 0.0552], ["C", 0.1667, 0.5, 0.0686], ["C", 0.3333, 0.8333, 0.0686], ["C", 0.1667, 1.0, 0.0686], ["C", 0.3333, 0.3333, 0.0686], ["C", 0.5, 0.6667, 0.0686], ["C", 0.5, 0.1667, 0.0686], ["C", 0.6667, 0.5, 0.0686], ["C", 0.8333, 0.8333, 0.0686], ["C", 0.6667, 1.0, 0.0686], ["C", 0.8333, 0.3333, 0.0686], ["C", 0.0, 0.6667, 0.0686], ["C", 0.0, 0.1667, 0.0686], ["Si", 0.1667, 0.5, 0.1099], ["Si", 0.3333, 0.8333, 0.1099], ["Si", 0.1667, 1.0, 0.1099], ["Si", 0.3333, 0.3333, 0.1099], ["Si", 0.5, 0.6667, 0.1099], ["Si", 0.5, 0.1667, 0.1099], ["Si", 0.6667, 0.5, 0.1099], ["Si", 0.8333, 0.8333, 0.1099], ["Si", 0.6667, 1.0, 0.1099], ["Si", 0.8333, 0.3333, 0.1099], ["Si", 0.0, 0.6667, 0.1099], ["Si", 0.0, 0.1667, 0.1099], ["C", 0.1667, 0.6667, 0.1237], ["C", 0.3333, 0.0, 0.1237], ["C", 0.1667, 0.1667, 0.1237], ["C", 0.3333, 0.5, 0.1237], ["C", 0.5, 0.8333, 0.1237], ["C", 0.5, 0.3333, 0.1237], ["C", 0.6667, 0.6667, 0.1237], ["C", 0.8333, 0.0, 0.1237], ["C", 0.6667, 0.1667, 0.1237], ["C", 0.8333, 0.5, 0.1237], ["C", 0.0, 0.8333, 0.1237], ["C", 0.0, 0.3333, 0.1237], ["Si", 0.1667, 0.6667, 0.1649], ["Si", 0.3333, 0.0, 0.1649], ["Si", 0.1667, 0.1667, 0.1649], ["Si", 0.3333, 0.5, 0.1649], ["Si", 0.5, 0.8333, 0.1649], ["Si", 0.5, 0.3333, 0.1649], ["Si", 0.6667, 0.6667, 0.1649], ["Si", 0.8333, 0.0, 0.1649], ["Si", 0.6667, 0.1667, 0.1649], ["Si", 0.8333, 0.5, 0.1649], ["Si", 0.0, 0.8333, 0.1649], ["Si", 0.0, 0.3333, 0.1649], ["C", 1.0, 0.5, 0.1785], ["C", 0.1667, 0.8333, 0.1785], ["C", 0.0, 0.0, 0.1785], ["C", 0.1667, 0.3333, 0.1785], ["C", 0.3333, 0.6667, 0.1785], ["C", 0.3333, 0.1667, 0.1785], ["C", 0.5, 0.5, 0.1785], ["C", 0.6667, 0.8333, 0.1785], ["C", 0.5, 1.0, 0.1785], ["C", 0.6667, 0.3333, 0.1785], ["C", 0.8333, 0.6667, 0.1785], ["C", 0.8333, 0.1667, 0.1785], ["Si", 1.0, 0.5, 0.2198], ["Si", 0.1667, 0.8333, 0.2198], ["Si", 0.0, 0.0, 0.2198], ["Si", 0.1667, 0.3333, 0.2198], ["Si", 0.3333, 0.6667, 0.2198], ["Si", 0.3333, 0.1667, 0.2198], ["Si", 0.5, 0.5, 0.2198], ["Si", 0.6667, 0.8333, 0.2198], ["Si", 0.5, 1.0, 0.2198], ["Si", 0.6667, 0.3333, 0.2198], ["Si", 0.8333, 0.6667, 0.2198], ["Si", 0.8333, 0.1667, 0.2198], ["C", 0.1667, 0.6667, 0.2336], ["C", 0.3333, 0.0, 0.2336], ["C", 0.1667, 0.1667, 0.2336], ["C", 0.3333, 0.5, 0.2336], ["C", 0.5, 0.8333, 0.2336], ["C", 0.5, 0.3333, 0.2336], ["C", 0.6667, 0.6667, 0.2336], ["C", 0.8333, 0.0, 0.2336], ["C", 0.6667, 0.1667, 0.2336], ["C", 0.8333, 0.5, 0.2336], ["C", 0.0, 0.8333, 0.2336], ["C", 0.0, 0.3333, 0.2336], ["H", 0.1667, 0.6667, 0.257], ["H", 0.3333, 0.0, 0.257], ["H", 0.1667, 0.1667, 0.257], ["H", 0.3333, 0.5, 0.257], ["H", 0.5, 0.8333, 0.257], ["H", 0.5, 0.3333, 0.257], ["H", 0.6667, 0.6667, 0.257], ["H", 0.8333, 0.0, 0.257], ["H", 0.6667, 0.1667, 0.257], ["H", 0.8333, 0.5, 0.257], ["H", 0.0, 0.8333, 0.257], ["H", 0.0, 0.3333, 0.257], ["O", 0.5311, 0.0049, 0.9647], ["O", 0.7861, 0.3173, 0.6809], ["O", 0.4553, 0.1638, 0.7307], ["Si", 0.3275, 0.01, 0.7171], ["La", 0.8461, 0.1301, 0.8788], ["Si", 0.2854, 0.8158, 0.869], ["O", 0.8866, 0.7263, 0.7365], ["O", 0.3878, 0.3692, 0.7178], ["Si", 0.2466, 0.3532, 0.7003], ["O", 0.0733, 0.496, 0.6306], ["N", 0.1871, 0.3983, 0.8629], ["O", 0.7224, 0.8643, 0.871], ["Si", 0.3277, 0.5018, 0.837], ["Si", 0.666, 0.2677, 0.841], ["N", 0.6669, 0.3459, 0.8722], ["O", 0.332, 0.6397, 0.9661], ["N", 0.4704, 0.9816, 0.6355], ["Si", 0.7986, 0.5705, 0.7521], ["O", 0.4998, 0.1463, 0.8302], ["N", 0.3357, 0.1934, 0.9648], ["O", 0.2518, 0.9741, 0.8703], ["O", 0.6914, 0.0079, 0.917], ["O", 0.5114, 0.5181, 0.6352], ["N", 0.0322, 0.8614, 0.9111], ["Si", 0.1795, 0.1749, 0.6467], ["O", 0.881, 0.1175, 0.7503], ["O", 0.7409, 0.3798, 0.8137], ["La", 0.6596, 0.0518, 0.786], ["Si", 0.2217, 0.2684, 0.878], ["Si", 0.763, 0.4303, 0.6618], ["O", 0.6717, 0.3409, 0.6336], ["O", 0.0249, 0.0378, 0.6352], ["O", 0.1695, 0.9607, 0.7321], ["Si", 0.0218, 0.8582, 0.948], ["N", 0.1714, 0.332, 0.9635], ["O", 0.8191, 0.1525, 0.9656], ["Si", 0.1895, 0.5309, 0.6597], ["Si", 0.4833, 0.8318, 0.6471], ["Si", 0.5468, 0.3823, 0.8879], ["N", 0.4246, 0.8577, 0.7768], ["O", 0.6419, 0.3256, 0.9657], ["O", 0.787, 0.6947, 0.6358], ["Si", 0.0345, 0.521, 0.7694], ["O", 0.6321, 0.551, 0.8988], ["La", 0.8757, 0.5846, 0.889], ["N", 0.2428, 0.5284, 0.9155], ["O", 0.7454, 0.1691, 0.8392], ["O", 0.1885, 0.204, 0.6814], ["O", 0.87, 0.7175, 0.9621], ["O", 0.3586, 0.8823, 0.7244], ["N", 0.477, 0.6151, 0.8569], ["O", 0.8376, 0.1144, 0.6911], ["O", 0.6383, 0.4531, 0.7415], ["Si", 0.1303, 0.0113, 0.8917], ["Si", 0.1338, 0.4929, 0.8869], ["O", 0.2491, 0.0912, 0.8145], ["O", 0.2996, 0.6097, 0.8156], ["Si", 0.3461, 0.7601, 0.7463], ["O", 0.0274, 0.7968, 0.6876], ["N", 0.3158, 0.1451, 0.6345], ["O", 0.1825, 0.6316, 0.7536], ["O", 0.6357, 0.8471, 0.6337], ["Si", 0.0492, 0.2513, 0.7574], ["Si", 0.1807, 0.1844, 0.9493], ["O", 0.0517, 0.3654, 0.6747], ["Si", 0.0092, 0.8601, 0.7175], ["Si", 0.8381, 0.0248, 0.7184], ["Si", 0.4728, 0.321, 0.7394], ["Si", 0.3243, 0.9971, 0.6477], ["O", 0.3893, 0.3178, 0.8708], ["O", 0.1486, 0.8336, 0.9642], ["O", 0.3222, 0.3731, 0.8169], ["O", 0.1622, 0.648, 0.6793], ["O", 0.3275, 0.0208, 0.6825], ["Si", 0.8562, 0.5565, 0.8121], ["Si", 0.1912, 0.4958, 0.9499], ["O", 0.6779, 0.8945, 0.7264], ["O", 0.0232, 0.3654, 0.776], ["O", 0.951, 0.9714, 0.7139], ["O", 0.6674, 0.8594, 0.964], ["Si", 0.6047, 0.7773, 0.8466], ["O", 0.4067, 0.2891, 0.7726], ["N", 0.0389, 0.0177, 0.9629], ["O", 0.502, 0.8488, 0.682], ["O", 0.1335, 0.3176, 0.7279], ["O", 0.3026, 0.5011, 0.6819], ["O", 0.1469, 0.6512, 0.8742], ["O", 0.1925, 0.3205, 0.6315], ["O", 0.0996, 0.101, 0.8644], ["Si", 0.2769, 0.2363, 0.7955], ["O", 0.7909, 0.6116, 0.7862], ["O", 0.5139, 0.4824, 0.9639], ["N", 0.3412, 0.6687, 0.6365], ["O", 0.1235, 0.1887, 0.7796], ["O", 0.495, 0.293, 0.9185], ["Si", 0.3305, 0.027, 0.8338], ["O", 0.4291, 0.6843, 0.7301], ["Si", 0.3964, 0.7862, 0.8101], ["Si", 0.0687, 0.7109, 0.6638], ["Si", 0.5519, 0.7685, 0.7049], ["O", 0.9164, 0.5716, 0.6543], ["O", 0.8425, 0.1874, 0.6359], ["Si", 0.885, 0.2498, 0.6691], ["O", 0.9605, 0.3942, 0.8918], ["O", 0.0126, 0.5793, 0.8008], ["O", 0.4158, 0.8407, 0.8889], ["O", 0.0472, 0.5002, 0.9635], ["O", 0.8765, 0.6353, 0.8426], ["O", 0.668, 0.4909, 0.6773], ["O", 0.8946, 0.49, 0.75], ["La", 0.5183, 0.7058, 0.9103], ["Si", 0.6783, 0.0131, 0.9512], ["N", 0.3142, 0.859, 0.8325], ["Si", 0.5, 0.3264, 0.9521], ["Si", 0.645, 0.6073, 0.6579], ["N", 0.1673, 0.8373, 0.6372], ["N", 0.5801, 0.8622, 0.8194], ["O", 0.6235, 0.6934, 0.6855], ["N", 0.1827, 0.1761, 0.9118]]}, "structure_after_r2scan": {"lattice_angstrom": [[9.228, 5.328, 0.0], [-9.228, 5.328, 0.0], [0.0, 0.0, 45.812]], "sites_fractional": [["Si", 0.0126, 0.4995, 0.5981], ["Si", 0.1604, 0.8286, 0.5986], ["Si", 0.0009, 0.0047, 0.5989], ["Si", 0.1685, 0.3313, 0.596], ["Si", 0.3295, 0.664, 0.5987], ["Si", 0.3316, 0.1643, 0.5967], ["Si", 0.4984, 0.5029, 0.5987], ["Si", 0.66, 0.8363, 0.5979], ["Si", 0.494, 0.9985, 0.5975], ["Si", 0.6672, 0.3353, 0.5978], ["Si", 0.8232, 0.6719, 0.6003], ["Si", 0.8336, 0.1703, 0.5995], ["C", 0.167, 0.6689, 0.5836], ["C", 0.3286, 0.9973, 0.5837], ["C", 0.166, 0.1649, 0.5827], ["C", 0.3323, 0.5001, 0.5842], ["C", 0.4955, 0.8332, 0.5836], ["C", 0.4995, 0.3353, 0.585], ["C", 0.6615, 0.6691, 0.5841], ["C", 0.8319, 0.0016, 0.5861], ["C", 0.6652, 0.1668, 0.5853], ["C", 0.8376, 0.5051, 0.5872], ["C", 0.9946, 0.8334, 0.5863], ["C", 0.9988, 0.329, 0.5836], ["Si", 0.167, 0.6674, 0.5431], ["Si", 0.3322, 0.9989, 0.543], ["Si", 0.1663, 0.1659, 0.5426], ["Si", 0.3336, 0.5004, 0.5432], ["Si", 0.4986, 0.8328, 0.5431], ["Si", 0.4996, 0.3338, 0.5435], ["Si", 0.6656, 0.667, 0.5433], ["Si", 0.8333, 0.0005, 0.5439], ["Si", 0.6666, 0.1663, 0.5436], ["Si", 0.8348, 0.5018, 0.5444], ["Si", 0.9986, 0.833, 0.544], ["Si", 0.9993, 0.332, 0.543], ["C", 0.1667, 0.5, 0.5296], ["C", 0.3333, 0.8333, 0.5296], ["C", 0.1667, 1.0, 0.5296], ["C", 0.3333, 0.3333, 0.5296], ["C", 0.5, 0.6667, 0.5296], ["C", 0.5, 0.1667, 0.5296], ["C", 0.6667, 0.5, 0.5296], ["C", 0.8333, 0.8333, 0.5296], ["C", 0.6667, 1.0, 0.5296], ["C", 0.8333, 0.3333, 0.5296], ["C", 0.0, 0.6667, 0.5296], ["C", 0.0, 0.1667, 0.5296], ["Si", 0.1667, 0.5, 0.4883], ["Si", 0.3333, 0.8333, 0.4883], ["Si", 0.1667, 1.0, 0.4883], ["Si", 0.3333, 0.3333, 0.4883], ["Si", 0.5, 0.6667, 0.4883], ["Si", 0.5, 0.1667, 0.4883], ["Si", 0.6667, 0.5, 0.4883], ["Si", 0.8333, 0.8333, 0.4883], ["Si", 0.6667, 1.0, 0.4883], ["Si", 0.8333, 0.3333, 0.4883], ["Si", 0.0, 0.6667, 0.4883], ["Si", 0.0, 0.1667, 0.4883], ["C", 0.1667, 0.6667, 0.4745], ["C", 0.3333, 0.0, 0.4745], ["C", 0.1667, 0.1667, 0.4745], ["C", 0.3333, 0.5, 0.4745], ["C", 0.5, 0.8333, 0.4745], ["C", 0.5, 0.3333, 0.4745], ["C", 0.6667, 0.6667, 0.4745], ["C", 0.8333, 0.0, 0.4745], ["C", 0.6667, 0.1667, 0.4745], ["C", 0.8333, 0.5, 0.4745], ["C", 0.0, 0.8333, 0.4745], ["C", 0.0, 0.3333, 0.4745], ["Si", 0.1667, 0.6667, 0.4333], ["Si", 0.3333, 0.0, 0.4333], ["Si", 0.1667, 0.1667, 0.4333], ["Si", 0.3333, 0.5, 0.4333], ["Si", 0.5, 0.8333, 0.4333], ["Si", 0.5, 0.3333, 0.4333], ["Si", 0.6667, 0.6667, 0.4333], ["Si", 0.8333, 0.0, 0.4333], ["Si", 0.6667, 0.1667, 0.4333], ["Si", 0.8333, 0.5, 0.4333], ["Si", 0.0, 0.8333, 0.4333], ["Si", 0.0, 0.3333, 0.4333], ["C", 1.0, 0.5, 0.4197], ["C", 0.1667, 0.8333, 0.4197], ["C", 0.0, 0.0, 0.4197], ["C", 0.1667, 0.3333, 0.4197], ["C", 0.3333, 0.6667, 0.4197], ["C", 0.3333, 0.1667, 0.4197], ["C", 0.5, 0.5, 0.4197], ["C", 0.6667, 0.8333, 0.4197], ["C", 0.5, 1.0, 0.4197], ["C", 0.6667, 0.3333, 0.4197], ["C", 0.8333, 0.6667, 0.4197], ["C", 0.8333, 0.1667, 0.4197], ["Si", 1.0, 0.5, 0.3783], ["Si", 0.1667, 0.8333, 0.3783], ["Si", 0.0, 0.0, 0.3783], ["Si", 0.1667, 0.3333, 0.3783], ["Si", 0.3333, 0.6667, 0.3783], ["Si", 0.3333, 0.1667, 0.3783], ["Si", 0.5, 0.5, 0.3783], ["Si", 0.6667, 0.8333, 0.3783], ["Si", 0.5, 1.0, 0.3783], ["Si", 0.6667, 0.3333, 0.3783], ["Si", 0.8333, 0.6667, 0.3783], ["Si", 0.8333, 0.1667, 0.3783], ["C", 0.1667, 0.6667, 0.3646], ["C", 0.3333, 0.0, 0.3646], ["C", 0.1667, 0.1667, 0.3646], ["C", 0.3333, 0.5, 0.3646], ["C", 0.5, 0.8333, 0.3646], ["C", 0.5, 0.3333, 0.3646], ["C", 0.6667, 0.6667, 0.3646], ["C", 0.8333, 0.0, 0.3646], ["C", 0.6667, 0.1667, 0.3646], ["C", 0.8333, 0.5, 0.3646], ["C", 0.0, 0.8333, 0.3646], ["C", 0.0, 0.3333, 0.3646], ["H", 0.1667, 0.6667, 0.3412], ["H", 0.3333, 0.0, 0.3412], ["H", 0.1667, 0.1667, 0.3412], ["H", 0.3333, 0.5, 0.3412], ["H", 0.5, 0.8333, 0.3412], ["H", 0.5, 0.3333, 0.3412], ["H", 0.6667, 0.6667, 0.3412], ["H", 0.8333, 0.0, 0.3412], ["H", 0.6667, 0.1667, 0.3412], ["H", 0.8333, 0.5, 0.3412], ["H", 0.0, 0.8333, 0.3412], ["H", 0.0, 0.3333, 0.3412], ["Si", 0.0084, 0.4997, 0.9985], ["Si", 0.1669, 0.833, 0.9996], ["Si", 0.0053, 0.0023, 0.0004], ["Si", 0.1678, 0.3302, 0.0012], ["Si", 0.3361, 0.6635, 0.0009], ["Si", 0.3332, 0.1675, 0.0017], ["Si", 0.5024, 0.497, 0.9997], ["Si", 0.668, 0.8351, 1.0], ["Si", 0.5031, 0.0004, 0.0003], ["Si", 0.6664, 0.3317, 0.0009], ["Si", 0.841, 0.6741, 0.9979], ["Si", 0.8345, 0.1664, 0.001], ["C", 0.1699, 0.6677, 0.0132], ["C", 0.3352, 0.9992, 0.0128], ["C", 0.1672, 0.1663, 0.0153], ["C", 0.3365, 0.4978, 0.0142], ["C", 0.5008, 0.8321, 0.0138], ["C", 0.5023, 0.3336, 0.0152], ["C", 0.6696, 0.6674, 0.0116], ["C", 0.8359, 0.9996, 0.0137], ["C", 0.6685, 0.1674, 0.0145], ["C", 0.8385, 0.5024, 0.0106], ["C", 0.0024, 0.8345, 0.0143], ["C", 0.001, 0.3327, 0.0138], ["Si", 0.1669, 0.6669, 0.0547], ["Si", 0.3336, 0.9995, 0.0547], ["Si", 0.1664, 0.1666, 0.0557], ["Si", 0.3341, 0.4992, 0.0551], ["Si", 0.4998, 0.8329, 0.055], ["Si", 0.5, 0.3334, 0.0555], ["Si", 0.6673, 0.6669, 0.0543], ["Si", 0.834, 0.9997, 0.0549], ["Si", 0.6667, 0.1668, 0.0553], ["Si", 0.8349, 0.5009, 0.054], ["Si", 0.0001, 0.8334, 0.055], ["Si", 0.9998, 0.3331, 0.055], ["C", 0.1667, 0.5, 0.0686], ["C", 0.3333, 0.8333, 0.0686], ["C", 0.1667, 1.0, 0.0686], ["C", 0.3333, 0.3333, 0.0686], ["C", 0.5, 0.6667, 0.0686], ["C", 0.5, 0.1667, 0.0686], ["C", 0.6667, 0.5, 0.0686], ["C", 0.8333, 0.8333, 0.0686], ["C", 0.6667, 1.0, 0.0686], ["C", 0.8333, 0.3333, 0.0686], ["C", 0.0, 0.6667, 0.0686], ["C", 0.0, 0.1667, 0.0686], ["Si", 0.1667, 0.5, 0.1099], ["Si", 0.3333, 0.8333, 0.1099], ["Si", 0.1667, 1.0, 0.1099], ["Si", 0.3333, 0.3333, 0.1099], ["Si", 0.5, 0.6667, 0.1099], ["Si", 0.5, 0.1667, 0.1099], ["Si", 0.6667, 0.5, 0.1099], ["Si", 0.8333, 0.8333, 0.1099], ["Si", 0.6667, 1.0, 0.1099], ["Si", 0.8333, 0.3333, 0.1099], ["Si", 0.0, 0.6667, 0.1099], ["Si", 0.0, 0.1667, 0.1099], ["C", 0.1667, 0.6667, 0.1237], ["C", 0.3333, 0.0, 0.1237], ["C", 0.1667, 0.1667, 0.1237], ["C", 0.3333, 0.5, 0.1237], ["C", 0.5, 0.8333, 0.1237], ["C", 0.5, 0.3333, 0.1237], ["C", 0.6667, 0.6667, 0.1237], ["C", 0.8333, 0.0, 0.1237], ["C", 0.6667, 0.1667, 0.1237], ["C", 0.8333, 0.5, 0.1237], ["C", 0.0, 0.8333, 0.1237], ["C", 0.0, 0.3333, 0.1237], ["Si", 0.1667, 0.6667, 0.1649], ["Si", 0.3333, 0.0, 0.1649], ["Si", 0.1667, 0.1667, 0.1649], ["Si", 0.3333, 0.5, 0.1649], ["Si", 0.5, 0.8333, 0.1649], ["Si", 0.5, 0.3333, 0.1649], ["Si", 0.6667, 0.6667, 0.1649], ["Si", 0.8333, 0.0, 0.1649], ["Si", 0.6667, 0.1667, 0.1649], ["Si", 0.8333, 0.5, 0.1649], ["Si", 0.0, 0.8333, 0.1649], ["Si", 0.0, 0.3333, 0.1649], ["C", 1.0, 0.5, 0.1785], ["C", 0.1667, 0.8333, 0.1785], ["C", 0.0, 0.0, 0.1785], ["C", 0.1667, 0.3333, 0.1785], ["C", 0.3333, 0.6667, 0.1785], ["C", 0.3333, 0.1667, 0.1785], ["C", 0.5, 0.5, 0.1785], ["C", 0.6667, 0.8333, 0.1785], ["C", 0.5, 1.0, 0.1785], ["C", 0.6667, 0.3333, 0.1785], ["C", 0.8333, 0.6667, 0.1785], ["C", 0.8333, 0.1667, 0.1785], ["Si", 1.0, 0.5, 0.2198], ["Si", 0.1667, 0.8333, 0.2198], ["Si", 0.0, 0.0, 0.2198], ["Si", 0.1667, 0.3333, 0.2198], ["Si", 0.3333, 0.6667, 0.2198], ["Si", 0.3333, 0.1667, 0.2198], ["Si", 0.5, 0.5, 0.2198], ["Si", 0.6667, 0.8333, 0.2198], ["Si", 0.5, 1.0, 0.2198], ["Si", 0.6667, 0.3333, 0.2198], ["Si", 0.8333, 0.6667, 0.2198], ["Si", 0.8333, 0.1667, 0.2198], ["C", 0.1667, 0.6667, 0.2336], ["C", 0.3333, 0.0, 0.2336], ["C", 0.1667, 0.1667, 0.2336], ["C", 0.3333, 0.5, 0.2336], ["C", 0.5, 0.8333, 0.2336], ["C", 0.5, 0.3333, 0.2336], ["C", 0.6667, 0.6667, 0.2336], ["C", 0.8333, 0.0, 0.2336], ["C", 0.6667, 0.1667, 0.2336], ["C", 0.8333, 0.5, 0.2336], ["C", 0.0, 0.8333, 0.2336], ["C", 0.0, 0.3333, 0.2336], ["H", 0.1667, 0.6667, 0.257], ["H", 0.3333, 0.0, 0.257], ["H", 0.1667, 0.1667, 0.257], ["H", 0.3333, 0.5, 0.257], ["H", 0.5, 0.8333, 0.257], ["H", 0.5, 0.3333, 0.257], ["H", 0.6667, 0.6667, 0.257], ["H", 0.8333, 0.0, 0.257], ["H", 0.6667, 0.1667, 0.257], ["H", 0.8333, 0.5, 0.257], ["H", 0.0, 0.8333, 0.257], ["H", 0.0, 0.3333, 0.257], ["O", 0.5261, 0.0014, 0.9646], ["O", 0.784, 0.3144, 0.6803], ["O", 0.4414, 0.1515, 0.7302], ["Si", 0.3153, 0.9965, 0.7172], ["La", 0.8342, 0.122, 0.8792], ["Si", 0.2791, 0.8055, 0.8686], ["O", 0.8702, 0.7147, 0.7353], ["O", 0.3857, 0.3651, 0.7181], ["Si", 0.2451, 0.3495, 0.7003], ["O", 0.0768, 0.4917, 0.6298], ["N", 0.1795, 0.3872, 0.8628], ["O", 0.7162, 0.8551, 0.8716], ["Si", 0.3213, 0.491, 0.8375], ["Si", 0.6577, 0.2581, 0.8406], ["N", 0.6613, 0.3388, 0.8718], ["O", 0.328, 0.635, 0.9653], ["N", 0.4656, 0.9764, 0.6351], ["Si", 0.7918, 0.5598, 0.7516], ["O", 0.4904, 0.14, 0.8307], ["N", 0.332, 0.1899, 0.9646], ["O", 0.2448, 0.9627, 0.8704], ["O", 0.6808, 0.0004, 0.9171], ["O", 0.5117, 0.5163, 0.6347], ["N", 0.0257, 0.852, 0.9111], ["Si", 0.178, 0.1718, 0.6466], ["O", 0.8827, 0.1093, 0.7492], ["O", 0.7322, 0.3715, 0.8136], ["La", 0.6601, 0.0287, 0.7846], ["Si", 0.2152, 0.2586, 0.8781], ["Si", 0.761, 0.427, 0.6611], ["O", 0.6678, 0.3376, 0.6332], ["O", 0.0235, 0.0366, 0.6347], ["O", 0.156, 0.9452, 0.7316], ["Si", 0.0185, 0.8526, 0.9481], ["N", 0.1663, 0.3266, 0.9631], ["O", 0.8144, 0.1486, 0.9653], ["Si", 0.1887, 0.5276, 0.6593], ["Si", 0.4818, 0.8293, 0.6469], ["Si", 0.5409, 0.3735, 0.8878], ["N", 0.4237, 0.8453, 0.7769], ["O", 0.6382, 0.3215, 0.9654], ["O", 0.7866, 0.6936, 0.6354], ["Si", 0.0293, 0.5129, 0.7698], ["O", 0.6263, 0.5425, 0.8986], ["La", 0.8685, 0.5761, 0.8884], ["N", 0.2354, 0.5197, 0.9152], ["O", 0.7377, 0.1598, 0.8388], ["O", 0.1866, 0.2007, 0.6813], ["O", 0.8678, 0.7115, 0.9621], ["O", 0.3486, 0.8706, 0.7249], ["N", 0.4696, 0.6027, 0.8575], ["O", 0.8341, 0.1104, 0.6905], ["O", 0.6345, 0.4357, 0.7409], ["Si", 0.1251, 0.0026, 0.892], ["Si", 0.1264, 0.4824, 0.8865], ["O", 0.2418, 0.0787, 0.8137], ["O", 0.2929, 0.5982, 0.8159], ["Si", 0.3418, 0.7498, 0.7465], ["O", 0.0159, 0.7834, 0.6868], ["N", 0.3123, 0.1396, 0.6343], ["O", 0.1805, 0.6206, 0.7546], ["O", 0.634, 0.8459, 0.6333], ["Si", 0.0479, 0.2459, 0.7571], ["Si", 0.1764, 0.1787, 0.9494], ["O", 0.0496, 0.3614, 0.6741], ["Si", 0.9968, 0.8463, 0.7166], ["Si", 0.8354, 0.0188, 0.7173], ["Si", 0.466, 0.3103, 0.7395], ["Si", 0.3198, 0.9916, 0.6477], ["O", 0.383, 0.308, 0.8708], ["O", 0.1476, 0.8313, 0.9638], ["O", 0.3169, 0.3633, 0.8171], ["O", 0.1577, 0.6427, 0.6787], ["O", 0.3167, 0.0074, 0.6825], ["Si", 0.8473, 0.5474, 0.812], ["Si", 0.1856, 0.4898, 0.9497], ["O", 0.6739, 0.8917, 0.7261], ["O", 0.015, 0.3553, 0.7755], ["O", 0.9415, 0.959, 0.711], ["O", 0.6639, 0.8559, 0.9638], ["Si", 0.5965, 0.7656, 0.8479], ["O", 0.4036, 0.2805, 0.7729], ["N", 0.0351, 0.0125, 0.9626], ["O", 0.4991, 0.8456, 0.6819], ["O", 0.1309, 0.3145, 0.7275], ["O", 0.3006, 0.4966, 0.6817], ["O", 0.1402, 0.6405, 0.8736], ["O", 0.1938, 0.318, 0.6312], ["O", 0.0948, 0.0903, 0.8643], ["Si", 0.2732, 0.2271, 0.7958], ["O", 0.7837, 0.6016, 0.7856], ["O", 0.5105, 0.4789, 0.9633], ["N", 0.3405, 0.666, 0.6363], ["O", 0.1221, 0.1826, 0.7789], ["O", 0.4888, 0.2864, 0.9185], ["Si", 0.3234, 0.0167, 0.8338], ["O", 0.4259, 0.6773, 0.7295], ["Si", 0.3916, 0.7748, 0.8105], ["Si", 0.0643, 0.7047, 0.6629], ["Si", 0.5483, 0.7638, 0.7045], ["O", 0.9147, 0.5648, 0.6519], ["O", 0.8408, 0.1863, 0.6353], ["Si", 0.883, 0.2469, 0.6686], ["O", 0.9532, 0.3846, 0.8913], ["O", 0.0037, 0.5691, 0.801], ["O", 0.4101, 0.8273, 0.888], ["O", 0.043, 0.4965, 0.9632], ["O", 0.868, 0.6296, 0.8421], ["O", 0.6696, 0.4907, 0.6767], ["O", 0.8958, 0.4886, 0.749], ["La", 0.5085, 0.6945, 0.9115], ["Si", 0.6725, 0.0085, 0.9513], ["N", 0.3091, 0.8498, 0.8322], ["Si", 0.4961, 0.3218, 0.9521], ["Si", 0.6451, 0.606, 0.6574], ["N", 0.1637, 0.8326, 0.6367], ["N", 0.5735, 0.8464, 0.8198], ["O", 0.6213, 0.6913, 0.6848], ["N", 0.1761, 0.1673, 0.9119]]}, "definitions": "The barrier for holes is the channel's valence edge less the insulator's, and that for electrons is the insulator's conduction edge less the channel's. By our own rule, the glass's valence edge passes over one filled level for every 20 anions, which in oxides usually puts it 0.2 to 0.7 eV under the highest, and with nitrogen can put it further. Its conduction edge passes over up to as many empty levels that are spread over fewer than ten atoms.", "run_times": ["r²SCAN and HSE06 on the channel's crystal (8 atoms): 8 s on 16 vCPUs (Intel Xeon).", "melt, quench and vibrations of the glass with PET-MAD, 6 runs (111 atoms): 949 to 2,438 s each on 4 vCPUs (AMD EPYC, Intel Xeon).", "r²SCAN relaxation of the glass in the DFT code, 6 runs (111 atoms): 104 to 341 s each on 16 vCPUs (AMD EPYC, Intel Xeon).", "levels of the glass in the DFT code, once with HSE06 and twice with dielectric-dependent PBE0, 6 runs (111 atoms): 205 to 1,278 s each on 16 vCPUs (AMD EPYC, Intel Xeon).", "melt and quench of the insulator on the channel with PET-MAD, 10 runs (287 atoms): 772 to 1,752 s each on 16 vCPUs (AMD EPYC, Intel Xeon).", "r²SCAN relaxation of the stack in the DFT code, 10 runs (383 atoms): 191 to 485 s each on 16 vCPUs (AMD EPYC, Intel Xeon)."]}